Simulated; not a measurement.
{"formula": "Sr3In2As4", "space_group": "Pnnm", "property": "infrared spectrum", "method": {"name": "r²SCAN+rVV10, from the harmonic vibrations at Γ and the Born charges, with the response to a field in r²SCAN", "program": "dft", "known_error": "In our tests of r²SCAN on 200 measured infrared and Raman lines of 41 crystals, half of the frequencies were within 1.6% and nine in ten within 7%, soft ones worst, but no intensity was compared with a measurement."}, "notes": ["By symmetry, the optical modes are 8Ag + 8B1g + 4B2g + 4B3g, seen in Raman spectra alone; 4B1u + 9B2u + 9B3u, seen in infrared spectra alone; and 5Au, seen in neither.", "Only a few kinds of bond are examined in naming a mode's motion, so it may also stretch others.", "The lines are at their harmonic, transverse frequencies. Stability away from Γ wasn't calculated. Intensities are areas, averaged over directions and for a mole of the formula as it's written. A relative one has the largest as 100, and is null where symmetry forbids the line. Brackets give the direction of the field that is absorbed. Only the main shares of the kinetic energy are given."], "caution": "The crystal's structure or ground state is in some doubt; see the notes after the results.", "structure": {"cell": {"a": 6.951, "b": 16.661, "c": 4.433}, "sites": [["Sr", "2a", 0, 0, 0], ["Sr", "4g", 0.2914, 0.1982, 0], ["In", "4g", 0.1363, 0.4144, 0], ["As", "4g", 0.2384, 0.8327, 0], ["As", "4g", 0.2431, 0.569, 0]], "relaxed_in": "r²SCAN+rVV10", "starting_structure": "a calculated one from the Alexandria database"}, "values": {"infrared_active_lines": 22, "strongest_line_cm-1": 170, "its_intensity_km_per_mol": 799, "total_intensity_km_per_mol": 2347, "highest_polar_longitudinal_frequency_cm-1": 227, "lines": [{"frequency_cm-1": 33, "symmetry": "B2u (∥ b)", "relative_intensity": 0, "raman_active": false, "kinetic_energy": "As 43%, In 39%, Sr 18%"}, {"frequency_cm-1": 52, "symmetry": "Ag", "relative_intensity": null, "raman_active": true, "kinetic_energy": "Sr 79%, As 15%"}, {"frequency_cm-1": 52, "symmetry": "B2g", "relative_intensity": null, "raman_active": true, "kinetic_energy": "In 49%, As 29%, Sr 23%"}, {"frequency_cm-1": 53, "symmetry": "Au", "relative_intensity": null, "raman_active": false, "kinetic_energy": "In 45%, As 32%, Sr 23%"}, {"frequency_cm-1": 59, "symmetry": "B3u (∥ a)", "relative_intensity": 5, "raman_active": false, "kinetic_energy": "Sr 67%, As 17%, In 16%"}, {"frequency_cm-1": 64, "symmetry": "B3g", "relative_intensity": null, "raman_active": true, "kinetic_energy": "In 71%, As 25%"}, {"frequency_cm-1": 71, "symmetry": "Ag", "relative_intensity": null, "raman_active": true, "kinetic_energy": "As 43%, In 37%, Sr 20%"}, {"frequency_cm-1": 77, "symmetry": "B3u (∥ a)", "relative_intensity": 4, "raman_active": false, "kinetic_energy": "In 44%, As 29%, Sr 27%"}, {"frequency_cm-1": 80, "symmetry": "Au", "relative_intensity": null, "raman_active": false, "kinetic_energy": "Sr 41%, As 36%, In 24%"}, {"frequency_cm-1": 81, "symmetry": "B1g", "relative_intensity": null, "raman_active": true, "kinetic_energy": "Sr 43%, As 34%, In 23%"}, {"frequency_cm-1": 85, "symmetry": "B1g", "relative_intensity": null, "raman_active": true, "kinetic_energy": "As 42%, In 40%, Sr 18%"}, {"frequency_cm-1": 88, "symmetry": "B2u (∥ b)", "relative_intensity": 0, "raman_active": false, "kinetic_energy": "Sr 88%"}, {"frequency_cm-1": 90, "symmetry": "B2g", "relative_intensity": null, "raman_active": true, "kinetic_energy": "Sr 49%, In 30%, As 21%"}, {"frequency_cm-1": 91, "symmetry": "B3g", "relative_intensity": null, "raman_active": true, "kinetic_energy": "Sr 65%, As 27%"}, {"frequency_cm-1": 92, "symmetry": "B1u (∥ c)", "relative_intensity": 0, "raman_active": false, "kinetic_energy": "In 46%, As 29%, Sr 25%"}, {"frequency_cm-1": 93, "symmetry": "Ag", "relative_intensity": null, "raman_active": true, "kinetic_energy": "As 43%, In 31%, Sr 26%"}, {"frequency_cm-1": 95, "symmetry": "B3u (∥ a)", "relative_intensity": 0, "raman_active": false, "kinetic_energy": "As 46%, Sr 40%"}, {"frequency_cm-1": 98, "symmetry": "B2u (∥ b)", "relative_intensity": 0, "raman_active": false, "kinetic_energy": "As 55%, Sr 30%, In 15%"}, {"frequency_cm-1": 99, "symmetry": "B3u (∥ a)", "relative_intensity": 0, "raman_active": false, "kinetic_energy": "Sr 70%, As 23%"}, {"frequency_cm-1": 104, "symmetry": "B1g", "relative_intensity": null, "raman_active": true, "kinetic_energy": "Sr 56%, As 42%"}, {"frequency_cm-1": 109, "symmetry": "B1u (∥ c)", "relative_intensity": 0, "raman_active": false, "kinetic_energy": "Sr 88%"}, {"frequency_cm-1": 109, "symmetry": "B1g", "relative_intensity": null, "raman_active": true, "kinetic_energy": "In 52%, As 29%, Sr 19%"}, {"frequency_cm-1": 115, "symmetry": "Ag", "relative_intensity": null, "raman_active": true, "kinetic_energy": "As 53%, In 44%"}, {"frequency_cm-1": 116, "symmetry": "Au", "relative_intensity": null, "raman_active": false, "kinetic_energy": "Sr 86%"}, {"frequency_cm-1": 121, "symmetry": "B2u (∥ b)", "relative_intensity": 4, "raman_active": false, "kinetic_energy": "Sr 64%, As 35%"}, {"frequency_cm-1": 122, "symmetry": "B3u (∥ a)", "relative_intensity": 34, "raman_active": false, "kinetic_energy": "Sr 54%, As 40%"}, {"frequency_cm-1": 128, "symmetry": "B1g", "relative_intensity": null, "raman_active": true, "kinetic_energy": "As 45%, Sr 33%, In 23%"}, {"frequency_cm-1": 134, "symmetry": "Ag", "relative_intensity": null, "raman_active": true, "kinetic_energy": "Sr 66%, As 20%"}, {"frequency_cm-1": 136, "symmetry": "B2u (∥ b)", "relative_intensity": 17, "raman_active": false, "kinetic_energy": "Sr 63%, As 19%, In 18%"}, {"frequency_cm-1": 142, "symmetry": "B2g", "relative_intensity": null, "raman_active": true, "kinetic_energy": "As 78%, Sr 18%"}, {"frequency_cm-1": 144, "symmetry": "B3g", "relative_intensity": null, "raman_active": true, "kinetic_energy": "As 74%, Sr 24%"}, {"frequency_cm-1": 152, "symmetry": "B2u (∥ b)", "relative_intensity": 14, "raman_active": false, "kinetic_energy": "Sr 73%, As 24%"}, {"frequency_cm-1": 160, "symmetry": "B3u (∥ a)", "relative_intensity": 4, "raman_active": false, "kinetic_energy": "Sr 83%"}, {"frequency_cm-1": 163, "symmetry": "Au", "relative_intensity": null, "raman_active": false, "kinetic_energy": "As 60%, Sr 34%"}, {"frequency_cm-1": 164, "symmetry": "B1u (∥ c)", "relative_intensity": 1, "raman_active": false, "kinetic_energy": "As 59%, Sr 35%"}, {"frequency_cm-1": 168, "symmetry": "B2u (∥ b)", "relative_intensity": 43, "raman_active": false, "kinetic_energy": "As 67%, In 24%", "motion": "stretches In–As"}, {"frequency_cm-1": 170, "symmetry": "B2g", "relative_intensity": null, "raman_active": true, "kinetic_energy": "As 72%, In 17%", "motion": "stretches In–As"}, {"frequency_cm-1": 170, "symmetry": "B1u (∥ c)", "relative_intensity": 100, "raman_active": false, "kinetic_energy": "As 66%, Sr 19%, In 15%", "motion": "stretches In–As"}, {"frequency_cm-1": 170, "symmetry": "B3g", "relative_intensity": null, "raman_active": true, "kinetic_energy": "As 74%, In 20%", "motion": "stretches In–As"}, {"frequency_cm-1": 172, "symmetry": "B3u (∥ a)", "relative_intensity": 4, "raman_active": false, "kinetic_energy": "As 79%"}, {"frequency_cm-1": 172, "symmetry": "Au", "relative_intensity": null, "raman_active": false, "kinetic_energy": "As 68%, Sr 16%, In 16%", "motion": "stretches In–As"}, {"frequency_cm-1": 172, "symmetry": "Ag", "relative_intensity": null, "raman_active": true, "kinetic_energy": "As 87%", "motion": "stretches In–As"}, {"frequency_cm-1": 184, "symmetry": "B1g", "relative_intensity": null, "raman_active": true, "kinetic_energy": "As 80%", "motion": "stretches In–As"}, {"frequency_cm-1": 191, "symmetry": "Ag", "relative_intensity": null, "raman_active": true, "kinetic_energy": "As 72%, In 24%", "motion": "stretches In–As"}, {"frequency_cm-1": 196, "symmetry": "B3u (∥ a)", "relative_intensity": 29, "raman_active": false, "kinetic_energy": "As 59%, In 39%", "motion": "stretches In–As"}, {"frequency_cm-1": 197, "symmetry": "B2u (∥ b)", "relative_intensity": 0, "raman_active": false, "kinetic_energy": "As 52%, In 46%", "motion": "stretches In–As"}, {"frequency_cm-1": 200, "symmetry": "B2u (∥ b)", "relative_intensity": 27, "raman_active": false, "kinetic_energy": "As 65%, Sr 19%, In 16%", "motion": "stretches In–As"}, {"frequency_cm-1": 202, "symmetry": "B1g", "relative_intensity": null, "raman_active": true, "kinetic_energy": "As 64%, In 24%", "motion": "stretches In–As"}, {"frequency_cm-1": 206, "symmetry": "Ag", "relative_intensity": null, "raman_active": true, "kinetic_energy": "As 67%, In 32%", "motion": "stretches In–As"}, {"frequency_cm-1": 209, "symmetry": "B1g", "relative_intensity": null, "raman_active": true, "kinetic_energy": "As 64%, In 25%", "motion": "stretches In–As"}, {"frequency_cm-1": 221, "symmetry": "B3u (∥ a)", "relative_intensity": 6, "raman_active": false, "kinetic_energy": "As 63%, In 25%", "motion": "stretches In–As"}]}, "ground_state": {"method": "r²SCAN+rVV10", "program": "dft", "energy_above_hull_meV_per_atom": 0, "magnetic_order": "none"}, "notes_on_the_results": {"notes": ["The Born charges, as means over directions and each element's atoms, are 2.39 for Sr, 2.40 for In and −2.99 for As. A line's dipole needn't follow from the mean Born charges, since their principal values run from 1.47 to 3.30 for Sr, from 1.84 to 2.83 for In and from −3.74 to −2.42 for As.", "The remaining notes are on the crystal's structure and ground state.", "Learned potentials relaxed some other structures of this formula and put them higher, and DFT didn't calculate them, so one may still be lower.", "At its size, the gap in r²SCAN+rVV10 is typically 20 to 40% too narrow, by our tests, and can be under half the real one."]}, "run_times": {"this_property": ["r²SCAN+rVV10 finite-difference Γ-point phonons with their ground state (18 atoms, 84 k-points): 6.8 min on 16 vCPUs (Intel Xeon).", "r²SCAN DFPT permittivity and Born charges with their ground state (18 atoms, 84 k-points, further k-points of its own for the field's response): 3.5 min on 16 vCPUs (Intel Xeon).", "Together these used 2.7 vCPU-hours."]}}